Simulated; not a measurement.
{"formula": "KMnSb", "space_group": "P4/nmm", "property": "lattice thermal conductivity", "of": {"temperature_K": 600}, "method": {"name": "the phonons' Boltzmann equation with three-phonon, four-phonon and isotope scattering but none by spins, and wave-like tunnelling between branches, on forces from r²SCAN+rVV10", "program": "The DFT code, phono3py 4.13 and FourPhonon 1.3, with our own scripts for the force constants", "known_error": "In our tests near 300 K, some in PBEsol, crystals that were too anharmonic for this method or had imaginary modes came out at 0.3 to 4 times the measured value."}, "notes": ["The forces are those of the antiferromagnetic state that was calculated, at 0 K. Heat that the spins carry is left out, and so is their scattering of phonons. That scattering would lower the lattice's part, above all where the spins are disordered. In our test at 300 K, MnF₂, MnO and MnTe, and NiO and Fe₂O₃ with a U, came out at 0.7 to 1.4 times their measured conductivities, but Cr₂O₃ at 3.4 times.", "Wavevectors q are in the reciprocal axes of the conventional cell.", "The values leave out spin–orbit coupling.", "The remaining notes are on the crystal's structure and ground state.", "Without a U, the gap in r²SCAN+rVV10 of a compound with moments on an open d shell can be several times too narrow.", "With spin–orbit coupling a gap in r²SCAN+rVV10 is usually too narrow, so it needn't be nearer the real one than the gap without.", "r²SCAN+rVV10 can choose the wrong magnetic order, or give one to a crystal that really has none."], "caution": "Some of these results are doubtful; see the notes after them.", "values": {"conductivity_W_per_m_K": null}, "structure": {"origin_choice": 2, "cell": {"a": 4.626, "c": 8.114}, "sites": [["K", "2c", 0.25, 0.25, 0.3492], ["Mn", "2a", 0.75, 0.25, 0], ["Sb", "2c", 0.25, 0.25, 0.8073]], "relaxed_in": "r²SCAN+rVV10", "starting_structure": "a measured one from the Crystallography Open Database"}, "ground_state": {"method": "r²SCAN+rVV10", "program": "dft", "energy_above_hull_meV_per_atom": 0, "magnetic_order": "antiferromagnetic"}, "notes_on_the_results": {"notes": ["The conductivity isn't settled, since in displacements as large as thermal motion's at 600 K the cubic forces are 31.4% of the harmonic ones, and we trust force constants of the lattice at rest only up to 30%. Its phonons' widths are on average 2.7% of their frequencies. The fitted force constants give no imaginary phonon.", "The solution itself came to 1.69 W/(m K), as a mean over directions. That and the figures below may be far off, and count as no values. In our tests, crystals that were too anharmonic mostly came out at 0.4 to 0.9 times their measured conductivities, but CuI at 4 times. The force constants were fitted to the forces in 108 randomly displaced supercells, with Born charges found by perturbation theory with PBEsol+U, on the crystal as relaxed in that, with a U of 3.9 eV on Mn.", "By direction, the solution came to 2.14 W/(m K) in the plane of a and b, and 0.79 along c.", "The heat capacity is 1.42 MJ/(m³ K). In displacements as large as classical thermal motion's, the cubic forces are 31% of the harmonic ones. The strongest bonds set that figure, which says little of a loosely held atom. Over all the modes, most of which carry little heat, the phonons' widths are on average 2.7% of their frequencies, and would be 1.6% without four-phonon scattering. Four-phonon collisions make 14% of the scattering of those that carry the heat.", "Half of the heat is carried by phonons below 41 cm⁻¹, and nine tenths below 104, in a spectrum that reaches 203. Half is carried by free paths of over 15 nm, in modes that hold 1.7% of the heat capacity. Half is carried by phonons that are faster than 1.8 km/s, and half by those that live longer than 7.1 ps. These medians follow whichever modes still carry the heat, so more scattering can raise them. Those figures are of the mean over directions. In the worst one, half of the heat is carried by modes that hold 0.27% of the heat capacity, and the carriers' velocities have a median component that way of 1.3 km/s, and their lifetimes a median of 15 ps. In the best, those are 1.3%, 1.5 km/s and 6.7 ps.", "By frequency, in steps of 20 cm⁻¹ from zero, the shares of the heat are 22, 27, 23, 11, 6, 6 and 3%, with 2% above 140. By branch, counted from the lowest at each wavevector, the first 6 carry 27, 27, 26, 4, 5 and 1%, and the other 12 together 10%.", "These are the 8 modes with the largest shares of the heat on this mesh of 2,025 wavevectors, each with its number of equivalent wavevectors, its frequency, speed and lifetime, and their joint share: branch 3 at q = (1/15, 0, 0), ×4, 19 cm⁻¹, 3.9 km/s, 50 ps, 4.2%; branch 3 at q = (1/15, 0, 1/9), ×8, 22 cm⁻¹, 3.4 km/s, 36 ps, 3.9%; branch 1 at q = (1/15, 0, 0), ×4, 8 cm⁻¹, 1.8 km/s, 160 ps, 2.8%; branch 2 at q = (1/15, 1/15, 1/9), ×8, 20 cm⁻¹, 2.5 km/s, 44 ps, 2.2%; branch 3 at q = (2/15, 1/15, 1/9), ×16, 41 cm⁻¹, 3.2 km/s, 11 ps, 1.5%; branch 1 at q = (1/15, 0, 1/9), ×8, 13 cm⁻¹, 2.0 km/s, 38 ps, 1.4%; branch 2 at q = (1/15, 1/15, 0), ×4, 18 cm⁻¹, 2.6 km/s, 44 ps, 1.4%; branch 2 at q = (0, 0, 1/9), ×2, 8 cm⁻¹, 1.6 km/s, 190 ps, 1.3%. The modes nearest Γ also stand for the longer waves that the mesh misses, so their shares, and those of the lowest frequencies, depend on the mesh.", "It would be 19% higher without four-phonon scattering, the same with one isotope of each element, and 2% lower by relaxation times, which treat every collision as resisting the flow. Tunnelling between modes gives 5% of it, or 0.09 W/(m K), which is left out of the shares of the heat above. Our own correction for the longest sound waves, which phono3py's mesh samples poorly, gives 9% of the conductivity. In grains of 100 nm, whose walls scatter every phonon, it is 1.30 W/(m K), or 77% as much. That includes 0.09 W/(m K) of tunnelling, which was calculated again with the walls' scattering added to the modes' widths. Of the heat in those grains, tunnelling aside, half is carried below 48 cm⁻¹ and nine tenths below 112, and the lowest three branches carry 74%. With tunnelling, the conductivity within such a grain is 1.68 W/(m K) along a, 1.68 along b and 0.54 along c. Tunnelling isn't calculated again for the mean values without four-phonon scattering and with one isotope of each element, but is held at 0.09 W/(m K).", "By the fitted force constants, the lowest optical mode at Γ is 72 cm⁻¹, moving the atoms mostly perpendicular to c, with 68% of its kinetic energy on Sb, 20% on Mn and 13% on K; and the lowest mode of the waves that double the cell, at Z, is 23 cm⁻¹, moving the atoms mostly perpendicular to c, with 60% of its kinetic energy on Sb, 27% on Mn and 13% on K. Under 40 cm⁻¹ the fit can be off by tens of cm⁻¹, and can hide a weak instability. A mode can be low because its atoms are heavy, so these shares needn't show which atom is held most loosely.", "A separate calculation of its harmonic spectrum, by frozen waves, found no imaginary mode at its own wavevectors."]}, "run_times": {"this_property": ["Drawing of randomly displaced supercells: 1 s on 4 vCPUs (AMD EPYC).", "r²SCAN+rVV10 single point, 112 runs (spin-polarised): from 9 s (18 atoms, 12 k-points) to 36 s (30 atoms, 3×3×3 k-mesh) on 16 vCPUs (AMD EPYC), summing to 27 min.", "PBEsol+U single point, 2 runs (6 atoms, spin-polarised): 6 s (75 k-points) and 10 s (192 k-points) on 4 vCPUs (AMD EPYC).", "PBEsol+U relaxation (6 atoms, 75 k-points, spin-polarised, 5 steps): 11 s on 4 vCPUs (AMD EPYC).", "PBEsol+U single point with band energies, 2 runs (6 atoms, 192 k-points, spin-polarised): 10 s (bands at 12 k-points) and 14 s (bands at 59 k-points) on 4 vCPUs (AMD EPYC).", "PBEsol+U DFPT permittivity and Born charges with their ground state (6 atoms, 128 k-points, further k-points of its own for the field's response, spin-polarised): 31 s on 16 vCPUs (AMD EPYC).", "phono3py and FourPhonon, phonon Boltzmann transport with three-phonon scattering and randomly sampled four-phonon processes, after a fit of force constants to given forces (6 atoms, 2,025 three-phonon q-points): 5.1 min on 16 vCPUs (AMD EPYC).", "Together these used 8.9 vCPU-hours."]}}